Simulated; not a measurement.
{"formula": "La2Co3IrAs4", "space_group": "P-4m2", "property": "phonon-limited electrical resistivity", "method": {"name": "An attempt at harmonic phonons and their coupling to each spin's electrons by linear response in PBEsol, without spin–orbit coupling, and then at the Boltzmann equation with the spins held as they came out, whose result our own script scales to the converged plasma energies", "program": "dft"}, "notes": ["Co and Ir are ordered here on sites with like surroundings, over which a real sample may mix them at random. The resistivity is the ordered model's. Scattering by disorder is left out, and can far outweigh the phonons', so the disordered alloy's may be many times higher.", "Magnons and disorder of the spins are left out. They add to the resistivity and mix the two spins' currents, the more so the nearer the ordering temperature is, which isn't calculated here. Spin–orbit coupling, which mixes the spins, is left out too, and may matter with Ir.", "These numbers are for spins that are held in order, which can itself make directions differ. If the real crystal orders only below 300 K, or not at all, then at 300 K its current isn't polarised, and any disordered moments may scatter more than the phonons do.", "It's in PBEsol since we don't run r²SCAN's linear response on magnets.", "The remaining notes are on the crystal's structure and ground state.", "r²SCAN puts the magnetic metals Cr, Fe and Co too low in energy beside many of their compounds, so one that has been made can seem unstable, most of all where that element is among its competing phases.", "r²SCAN can give a metal moments that are too large, or that the real one lacks, and can choose the wrong order."], "caution": "Some of these results are doubtful; see the notes after them.", "values": {"resistivity_300K_microohm_cm": null}, "structure": {"cell": {"a": 4.243, "c": 9.527}, "sites": [["La", "2g", 0, 0.5, 0.2571], ["Co", "1a", 0, 0, 0], ["Co", "2g", 0, 0.5, 0.6086], ["Ir", "1b", 0.5, 0.5, 0], ["As", "1c", 0.5, 0.5, 0.5], ["As", "1d", 0, 0, 0.5], ["As", "2g", 0, 0.5, 0.861]], "relaxed_in": "r²SCAN", "starting_structure": "a calculated one from the Alexandria database"}, "ground_state": {"method": "r²SCAN", "program": "dft", "energy_above_hull_meV_per_atom": 118, "magnetic_order": "antiferromagnetic"}, "notes_on_the_results": {"notes": ["No value is given. PBEsol loses or turns 54% of its moments, so the response would be of another state than the ground state's. Either state may be the real one.", "The run's numbers follow all the same. They may be far off.", "The DFT code relaxed the crystal again in PBEsol, starting from the ground state's magnetic order, where its volume is 3.4% smaller and its cell's proportions change by 2%. The moments within its atoms' spheres are 54% below the ground state's. Linear response gave its harmonic phonons and their coupling to each spin's electrons, on a mesh that stands for a supercell 16 Å wide.", "With the spins held as they came out, the Boltzmann equation gives a perfect crystal 103 μΩ cm from phonons at 300 K, as the inverse of its mean conductivity. It is 85.0 in the plane of a and b, and 175 along c. The mean free path, weighted by the current, is 3.35 nm.", "Carriers, in PBEsol: those of each spin have a plasma energy of 1.74 eV and 0.35 states per eV per atom, with λ = 0.69 and λ_tr = 0.64. λ_tr counts each collision by how much it turns the current.", "The two spins conduct alike along every direction, so the current isn't polarised.", "By Drude's formula, the resistivity is scaled from the plasma energies on the Fermi surface's mesh to the converged ones. On half as many points along each axis of that mesh, it differs by up to 4%. For a spin that carries much of the current, the density of states on the mesh for the Fermi surface is 4% above the converged one, so λ is probably about as much too high. The phonons' own mesh wasn't refined. The phonons were calculated directly at none of the wavevectors that would double the magnetic cell, so an instability there could be missed."], "on_the_method": {"known_error": "It leaves out magnons and disorder of the spins, and in our tests it gave 0.24 to 0.79 times the measured resistivities of seven magnets that are ordered at 300 K, and Fe's current a polarisation of 21%, against 77% measured in a film (arXiv:2412.20531). Those runs had passed the checks that this one failed."}}, "run_times": {"this_property": ["PBEsol single point (20 atoms, 32 k-points, spin-polarised): 41 s on 4 vCPUs (Intel Xeon).", "PBEsol single point (20 atoms, 288 k-points, spin-polarised): 53 s on 16 vCPUs (Intel Xeon).", "PBEsol relaxation (20 atoms, 147 k-points, spin-polarised, 7 steps): 53 s on 16 vCPUs (Intel Xeon).", "PBEsol DFPT electron–phonon coupling with its ground state and Boltzmann resistivity (20 atoms, 72 k-points, 9-point q-mesh, 1,944-point fine k- and q-mesh, spin-polarised): 5.7 h on 60 vCPUs (Intel Xeon).", "Together these used 341 vCPU-hours."]}}